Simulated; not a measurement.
{"title": "On fluorinated rutile SnO₂(110), with 9.3 F per nm², one Sn atom takes 1 acac in exchange for the surface's halide", "sort": "ligand exchange", "process": "A model of a step in thermal atomic layer etching. Materials and reagents are varied systematically, so this pair needn't be a known or workable etch.", "surface": "fluorinated rutile SnO₂(110), with 9.3 F per nm². The reacting atom is one of the top Sn atoms, chosen for its bonds to F. It starts with 5 O and 1 F as neighbours, of which 1 F is terminal.", "notation": "Each energy is that of its equation's right side less the left, so it's negative where energy is released. What isn't in square brackets is a gas. acac is acetylacetonate.", "series": [{"series": "On fluorides and fluorinated surfaces, a metal atom takes 1 acac in exchange for the surface's halide", "what_changes": "the surface", "here": "fluorinated rutile SnO₂(110), with 9.3 F per nm²"}, {"series": "On fluorinated rutile SnO₂(110), with 9.3 F per nm², one Sn atom takes 1 of an anionic ligand in exchange for the surface's halide", "what_changes": "the ligand", "here": "acac"}, {"series": "On fluorinated rutile SnO₂(110), with 9.3 F per nm², one Sn atom takes one acac after another", "what_changes": "their number", "here": 1}], "method": {"slab": "The slab was cut from the bulk crystal, with 4 trilayers, of which the lowest 2 are held. Some of the top layer's O were each exchanged for two F, at places that were sought with the learned potential PET-MAD and ranked in r²SCAN+rVV10. Its back has the same ending, which is held too. For this record DFT relaxed all but the 78 held atoms of the slab's 156 (Sn₄₈O₈₄F₂₄), in a periodic cell of 11.71 by 11.71 Å at 70° (1.29 nm²) that is 35 Å high.", "dft": "Plane-wave PAW DFT in our DFT code, with a cutoff of 570 eV (around which the plane waves fade out), the Γ point alone, Gaussian smearing of 0.02 eV and a dipole correction. Each gas is one molecule in a box, at the same cutoff. Structures were converged on r²SCAN+rVV10's own forces, to 0.03 eV/Å unless a doubt says otherwise, by our optimiser, in which a learned potential only chooses the next point. Each energy is then a single point with a search for lower electronic states, magnetic ones included. The values in HSE06-D3(BJ), rev-vdW-DF2, RPBE and ωB97M-V are such single points on r²SCAN+rVV10's structures, and not those methods' own minima or saddles. RPBE has no dispersion term, so can put a state that dispersion binds, as it does a large adsorbed molecule, far too high.", "search": "Each changed surface was searched with the potential PET-MAD-S 1.6, learned from r²SCAN without spin, with D3(BJ) added, in 144 to 768 relaxations from random starts, short hot dynamics, ligands placed anew and hops of anions. Only forms in which every ligand is whole and bonded to the reacting atom, and no other metal atom has moved by over 1.6 Å, were counted. Those counts include a deeper search, from new starts and with more moves of anions, for the surface without its Sn atom and 4 F. The vacancy was also searched without the limit on moves, which gained 0.1 eV at most. Molecules' shapes and spins were searched with the learned potential OrbMol-v2. DFT relaxed the lowest one or few of each, and its own lowest is given. A lower form may exist."}, "known_errors": ["This sort missed our check against the temperatures at which chlorosilanes and TiCl₄ begin to etch fluoride powders, which tests only an order. Over 17 cases, the energy of an atom's whole removal from one flat face in r²SCAN+rVV10 put 28 of 38 like pairs (74%) in the measured order, where the mark was 75% and chance gives 50%. Those cases rest on seven slabs, and no other ligand or sort of surface was tested.", "A search with twice the effort and another seed led DFT to a form of one of the changed surfaces over 0.1 eV lower in 11 of 46 repeated cases (by up to 1.33 eV). Those repeats were made without any deeper search. On halides, slabs with 1.5 to 2.1 times the atoms changed 12 cases' energies by 0.076 eV on average (2.1% of their mean size), and by at most 0.22. VASP, on the same structures and where it found the same total moments, changed 26 cases' energies by 0.035 eV on average (1.3% of their mean size), and by at most 0.18. A finer k-mesh changed 24 cases' energies by 0.007 eV on average (0.2% of their mean size), and by at most 0.08.", "With two or more ligands on the atom, one search alone can miss a far lower form. ", "Molecules and crystals passed our check of the changes between like cases, against measured or tabulated enthalpies, which include the vibrations that these energies lack. r²SCAN+rVV10's mean errors, with their shares of the enthalpies' mean size, were 0.17 eV (5%) for 19 sublimations of halides, 0.10 eV (9%) for 13 gaseous dimers and adducts, 0.31 eV (33%) for 9 gas reactions that each exchange two to four F for Cl (half of it from InF₃ alone) and 0.33 eV (35%) for 4 reactions that form gaseous acetylacetonates. In the first two groups its values mostly lie above the enthalpies. On r²SCAN+rVV10's structures the four shares were 4, 8, 50 and 52% in HSE06-D3(BJ); 11, 10, 39 and 46% in rev-vdW-DF2; 43, 42, 41 and 53% in RPBE; 4, 5, 35 and 24% in ωB97M-V.", "Energies are electronic ones, extrapolated to no smearing, with no zero-point, thermal or entropy terms and no spin–orbit coupling. They hold for this slab and coverage, and the slab's size wasn't varied for this case.", "These are differences between minima. No barrier was calculated, nor any decomposition of the ligands, and each gas is the one written molecule, though some would condense or form larger ones."], "doubts": ["Binding on this face changes with the number of layers. On the bare slab, split water is bound about 0.1 eV (6%) more weakly than with five or six."], "values": [{"quantity": "energy to take up the last ligand from its acid", "definition": "[the starting surface] + Hacac → [the surface with 1 acac on its Sn atom and 1 F fewer] + HF", "eV": {"r²SCAN+rVV10": 0.04, "HSE06-D3(BJ)": 0.05, "rev-vdW-DF2": 0.17}}, {"quantity": "energy for the atom to leave with its ligands", "definition": "[the surface with 1 acac on its Sn atom and 1 F fewer] → [the surface without its Sn atom and 4 F] + SnF₃(acac)", "eV": {"r²SCAN+rVV10": 5.4, "HSE06-D3(BJ)": 5.22, "rev-vdW-DF2": 4.16, "RPBE": 1.35}, "agreement": "The 3 methods with dispersion agree on the sign, and span 1.24 eV, or 23% of r²SCAN+rVV10's value. RPBE, without dispersion, has the same sign as r²SCAN+rVV10."}, {"quantity": "energy for the atom to leave as its plain halide", "definition": "[the starting surface] → [the surface without its Sn atom and 4 F] + SnF₄", "eV": {"r²SCAN+rVV10": 5.96, "HSE06-D3(BJ)": 5.73, "rev-vdW-DF2": 4.69, "RPBE": 2.67, "ωB97M-V": 5.98}, "agreement": "The 4 methods with dispersion agree on the sign, and span 1.29 eV, or 22% of r²SCAN+rVV10's value. RPBE, without dispersion, has the same sign as r²SCAN+rVV10."}, {"quantity": "energy of the whole removal from this site", "definition": "[the starting surface] + Hacac → [the surface without its Sn atom and 4 F] + SnF₃(acac) + HF", "eV": {"r²SCAN+rVV10": 5.44, "HSE06-D3(BJ)": 5.27, "rev-vdW-DF2": 4.32, "RPBE": 2.53, "ωB97M-V": 5.47}, "agreement": "The 4 methods with dispersion agree on the sign, and span 1.15 eV, or 21% of r²SCAN+rVV10's value. RPBE, without dispersion, has the same sign as r²SCAN+rVV10."}, {"quantity": "energy to take up the last ligand from another reagent", "definition": "[the starting surface] + Sn(acac)₂ → [the surface with 1 acac on its Sn atom and 1 F fewer] + SnF(acac)", "eV": {"r²SCAN+rVV10": -0.19, "HSE06-D3(BJ)": -0.18, "rev-vdW-DF2": -0.1}}, {"quantity": "energy of the whole removal from this site by that reagent", "definition": "[the starting surface] + Sn(acac)₂ → [the surface without its Sn atom and 4 F] + SnF₃(acac) + SnF(acac)", "eV": {"r²SCAN+rVV10": 5.21, "HSE06-D3(BJ)": 5.04, "rev-vdW-DF2": 4.06, "RPBE": 1.96, "ωB97M-V": 5.32}, "agreement": "The 4 methods with dispersion agree on the sign, and span 1.26 eV, or 24% of r²SCAN+rVV10's value. RPBE, without dispersion, has the same sign as r²SCAN+rVV10."}], "states": {"about": "All of these are r²SCAN+rVV10's, unless a key names another method. An atom's number is its place in the cell, and a bonded neighbour is any atom within about 1.3 times the sum of the covalent radii. A slab's gap and edges are those of the whole thin slab at its k-points, surface states and underside included, so they aren't the material's own. Where a molecule has no bound empty level, its LUMO is a state of its box. The dipole is the whole cell's, and is positive where its positive end is on top. Numbers differ from state to state. Positions are those of the reacting atom, its ligands and their bonded neighbours, or of the atoms around a vacancy, with the vacuum along +z.", "each": [{"state": "the starting surface", "formula": "Sn₄₈O₈₄F₂₄", "bonded_neighbours_Å": {"Sn139": "F151 1.90, O109 2.09, O123 2.09, O131 2.09, O127 2.09, O121 2.09"}, "bonds_that_tie_it_to_the_surface_Å": {"Sn139": [2.09, 2.09, 2.09, 2.09, 2.09]}, "bader_charges_e": {"Sn139": 2.65}, "gap_eV": {"r²SCAN+rVV10": 2.17, "HSE06-D3(BJ)": 3.29}, "band_edges_from_the_vacuum_eV": {"r²SCAN+rVV10": {"highest_filled": -9.93, "lowest_empty": -7.76}, "HSE06-D3(BJ)": {"highest_filled": -10.93, "lowest_empty": -7.64}}, "dipole_e_Å": -0.01, "positions_Å": "O109 7.16 0.92 16.07; O121 9.24 0.74 18.04; O123 6.62 -1.09 18.04; O127 5.08 1.10 18.04; O131 7.70 2.94 18.04; Sn139 7.16 0.92 18.15; F151 7.16 0.92 20.05"}, {"state": "the surface with 1 acac on its Sn atom and 1 F fewer", "formula": "Sn₄₈C₅H₇O₈₆F₂₃", "other_starts_relaxed_by_dft_lie_higher_by_eV": [0.0, 0.14, 0.38], "bonded_neighbours_Å": {"Sn139": "O156 2.02, O127 2.06, O131 2.08, O109 2.08, O123 2.09, O121 2.09"}, "bonds_that_tie_it_to_the_surface_Å": {"Sn139": [2.06, 2.08, 2.08, 2.09, 2.09]}, "ligands'_bonds_to_metal_atoms_Å": ["acac: O156–Sn139 2.02, O162–Sn134 2.10"], "rise_from_its_starting_place_Å": -0.02, "bader_charges_e": {"Sn139": 2.64, "O156": -1.26, "O162": -1.22, "sum over the ligands": -0.51}, "gap_eV": {"r²SCAN+rVV10": 0.73, "HSE06-D3(BJ)": 1.33}, "band_edges_from_the_vacuum_eV": {"r²SCAN+rVV10": {"highest_filled": -6.86, "lowest_empty": -6.13}, "HSE06-D3(BJ)": {"highest_filled": -7.34, "lowest_empty": -6.01}}, "dipole_e_Å": 1.16, "positions_Å": "O109 7.20 0.90 16.04; O121 9.20 0.75 18.06; O123 6.64 -1.10 18.06; O127 5.10 1.04 17.77; O131 7.66 2.94 18.10; Sn134 3.97 2.72 18.20; Sn139 7.12 0.93 18.13; O156 7.24 0.72 20.13; C157 7.14 1.18 21.34; C158 8.30 0.80 22.20; C159 6.10 1.94 21.87; C160 4.95 2.36 21.19; C161 3.93 3.23 21.83; O162 4.78 1.96 19.99; H163 9.19 1.30 21.81; H164 8.47 -0.27 22.12; H165 8.15 1.08 23.24; H166 6.19 2.21 22.91; H167 2.94 2.78 21.71; H168 3.90 4.20 21.32; H169 4.13 3.40 22.89"}, {"state": "Hacac", "formula": "C₅H₈O₂", "bonded_neighbours_Å": {"H1": "O8 1.03"}, "bader_charges_e": {"H1": 0.65, "O8": -1.2}}, {"state": "HF", "formula": "HF", "bonded_neighbours_Å": {"H1": "F2 0.92"}, "bader_charges_e": {"H1": 0.72, "F2": -0.72}}, {"state": "the surface without its Sn atom and 4 F", "formula": "Sn₄₇O₈₄F₂₀", "other_starts_relaxed_by_dft_lie_higher_by_eV": [0.21, 0.46], "bonded_neighbours_Å": {"O109": "Sn85 1.97, Sn90 1.98", "O121": "Sn135 1.94, Sn143 1.95", "O131": "Sn136 1.94, Sn143 1.95", "O123": "Sn139 1.95, Sn133 1.95", "O127": "Sn139 1.95, Sn134 1.95", "Sn139": "O123 1.95, O127 1.95, O110 2.01, O126 2.16, O129 2.16", "Sn143": "O131 1.95, O121 1.95, O111 2.01, O122 2.11, O132 2.11", "Sn133": "O123 1.95, O128 2.04, O117 2.05, O115 2.06, F144 2.09, F149 2.15"}, "gap_eV": {"r²SCAN+rVV10": 1.68, "HSE06-D3(BJ)": 2.74}, "dipole_e_Å": 1.01, "positions_Å": "O109 7.17 0.92 16.01; O121 9.44 0.78 18.42; O123 6.51 -1.29 18.44; O127 4.86 1.07 18.44; O131 7.81 3.11 18.42; Sn133 7.75 -2.73 18.02; Sn139 4.66 -0.83 18.03; Sn143 9.67 2.67 18.02"}, {"state": "SnF₃(acac)", "formula": "SnC₅H₇O₂F₃", "other_starts_relaxed_by_dft_lie_higher_by_eV": [0.0], "bonded_neighbours_Å": {"Sn1": "F3 1.90, F4 1.90, F2 1.91, O11 2.04, O5 2.08"}, "bader_charges_e": {"Sn1": 2.71, "F2": -0.71, "F3": -0.71, "F4": -0.71, "O5": -1.22, "O11": -1.22}, "homo_lumo_gap_eV": {"r²SCAN+rVV10": 3.91, "HSE06-D3(BJ)": 4.75}, "positions_Å": "Sn1 9.16 8.09 7.24; F2 8.66 6.47 6.37; F3 8.30 9.25 6.01; F4 11.05 7.83 7.16; O5 9.54 9.80 8.38; C6 9.34 10.00 9.62; C7 9.83 11.31 10.13; C8 8.69 9.10 10.48; C9 8.17 7.87 10.10; C10 7.47 7.00 11.08; O11 8.21 7.37 8.91; H12 10.91 11.38 9.95; H13 9.64 11.44 11.19; H14 9.36 12.11 9.57; H15 8.58 9.38 11.51; H16 7.44 7.44 12.08; H17 7.97 6.03 11.12; H18 6.45 6.81 10.73"}, {"state": "SnF₄", "formula": "SnF₄", "bonded_neighbours_Å": {"Sn1": "F5 1.88, F4 1.88, F2 1.88, F3 1.88"}, "bader_charges_e": {"Sn1": 2.72, "F5": -0.68}}, {"state": "Sn(acac)₂", "formula": "SnC₁₀H₁₄O₄", "bonded_neighbours_Å": {"Sn1": "O8 2.15, O22 2.15, O2 2.26, O16 2.26"}, "bader_charges_e": {"Sn1": 1.45, "O22": -1.25}}, {"state": "SnF(acac)", "formula": "SnC₅H₇O₂F", "bonded_neighbours_Å": {"Sn1": "F2 1.96, O9 2.13, O3 2.13"}, "bader_charges_e": {"Sn1": 1.44, "F2": -0.76, "O9": -1.25}}]}, "run_times": ["r²SCAN+rVV10 relaxation in our DFT code, with the learned potential PET-MAD choosing the steps, 11 runs (151 to 169 atoms): 72 to 510 s each on 16 vCPUs (AMD EPYC, Intel Xeon).", "r²SCAN+rVV10 single point in our DFT code, with a search for lower electronic states, 11 runs (151 to 169 atoms): 98 to 829 s each on 16 vCPUs (AMD EPYC, Intel Xeon).", "search for low forms with the learned potential PET-MAD and D3(BJ), 5 runs (151 to 169 atoms): 1,697 to 5,797 s each on 16 vCPUs (AMD EPYC, Intel Xeon).", "search for low forms with the learned potential PET-MAD and D3(BJ) (156 atoms): 2,001 s on 32 vCPUs (Intel Xeon).", "rev-vdW-DF2 single point in our DFT code, with a search for lower electronic states, 4 runs (151 to 169 atoms): 67 to 197 s each on 16 vCPUs (AMD EPYC, Intel Xeon).", "RPBE single point in our DFT code, with a search for lower electronic states, 4 runs (151 to 169 atoms): 55 to 121 s each on 16 vCPUs (AMD EPYC, Intel Xeon).", "HSE06-D3(BJ) single point in our DFT code, with a search for lower electronic states, 2 runs (156 to 169 atoms): 15 to 27 s each on one H200.", "ωB97M-V single point in our DFT code, with a search for lower electronic states (156 atoms): 35 s on one H200.", "search for a molecule's low forms with the learned potential OrbMol-v2, 6 runs (2 to 29 atoms): 13 to 932 s each on 8 vCPUs (AMD EPYC).", "r²SCAN+rVV10 relaxation of a molecule in our DFT code, with the learned potential OrbMol-v2 choosing the steps, 7 runs (2 to 29 atoms): 12 to 823 s each on 16 vCPUs (AMD EPYC, Intel Xeon).", "r²SCAN+rVV10 single point of a molecule in our DFT code, with a search for lower electronic states, 4 runs (2 to 16 atoms): 32 to 53 s each on 8 vCPUs (AMD EPYC).", "rev-vdW-DF2 single point of a molecule in our DFT code, with a search for lower electronic states, 4 runs (2 to 16 atoms): 18 to 34 s each on 8 vCPUs (AMD EPYC).", "RPBE single point of a molecule in our DFT code, with a search for lower electronic states, 4 runs (2 to 16 atoms): 9 to 20 s each on 8 vCPUs (AMD EPYC).", "HSE06-D3(BJ) single point of a molecule in our DFT code, with a search for lower electronic states, 4 runs (5 to 29 atoms): 10 to 19 s each on one H200.", "ωB97M-V single point of a molecule in our DFT code, with a search for lower electronic states, 4 runs (5 to 29 atoms): 13 to 29 s each on one H200.", "HSE06-D3(BJ) single point of a molecule in our DFT code, with a search for lower electronic states (2 atoms): 19 s on 8 vCPUs (AMD EPYC).", "ωB97M-V single point of a molecule in our DFT code, with a search for lower electronic states (2 atoms): 66 s on 8 vCPUs (AMD EPYC).", "HSE06-D3(BJ) single point in our DFT code, with a search for lower electronic states, 2 runs (151 atoms): 732 to 964 s each on 16 vCPUs (AMD EPYC, Intel Xeon).", "ωB97M-V single point in our DFT code, with a search for lower electronic states, 2 runs (151 atoms): 1,204 to 1,850 s each on 16 vCPUs (AMD EPYC, Intel Xeon).", "r²SCAN+rVV10 single point of a molecule in our DFT code, with a search for lower electronic states, 3 runs (18 to 29 atoms): 43 to 47 s each on 16 vCPUs (AMD EPYC).", "rev-vdW-DF2 single point of a molecule in our DFT code, with a search for lower electronic states, 2 runs (18 to 29 atoms): 32 to 39 s each on 16 vCPUs (AMD EPYC).", "RPBE single point of a molecule in our DFT code, with a search for lower electronic states, 2 runs (18 to 29 atoms): 17 to 42 s each on 16 vCPUs (AMD EPYC, Intel Xeon).", "HSE06-D3(BJ) single point of a molecule in our DFT code, with a search for lower electronic states (18 atoms): 65 s on 16 vCPUs (Intel Xeon).", "ωB97M-V single point of a molecule in our DFT code, with a search for lower electronic states (18 atoms): 391 s on 16 vCPUs (Intel Xeon)."]}